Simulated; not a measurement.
{"formula": "AgHg2AlSe4", "space_group": "I-42m", "property": "spin–orbit splittings at the band edges", "method": {"name": "r²SCAN with spin–orbit coupling", "program": "dft", "known_error": "In our tests on 11 semiconductors with no atom heavier than tellurium, r²SCAN's split-off energies were typically 5% under the measured ones (in Carrier and Wei, arXiv:cond-mat/0403409), while its gaps are usually too narrow, and its spin splittings have had only one test against measurement (Sakano et al., arXiv:1205.3005)."}, "notes": ["The bands, and so the gap, were made self-consistent with spin–orbit coupling, with no atom moved.", "Coordinates of k are in the reciprocal axes of the conventional cell.", "The remaining notes are on the crystal's structure and ground state.", "The ground state's two gaps alone don't show whether spin–orbit coupling has inverted the bands.", "r²SCAN+rVV10 puts Cu's and Ag's filled d levels too high, so such a compound's gap is typically 0.6 to 1.1 eV too narrow, and can close."], "caution": "Some of these results are doubtful; see the notes after them.", "values": {"r²SCAN_gap_without_the_coupling_eV": 0.46, "r²SCAN_gap_with_the_coupling_eV": 0.41, "valence_top_at": "near k = (0.03, 0, 0)", "conduction_bottom_at": "Γ", "valence_split_off_energy_eV": 0.22, "valence_spin_splitting_meV": 21, "valence_spin_splitting_coefficient_α_eV_Å": 0.27, "conduction_spin_splitting_meV": 0, "conduction_spin_splitting_coefficient_α_eV_Å": 0.21}, "structure": {"cell": {"a": 6.064, "c": 11.554}, "sites": [["Ag", "2a", 0, 0, 0], ["Hg", "4d", 0, 0.5, 0.25], ["Al", "2b", 0, 0, 0.5], ["Se", "8i", 0.233, 0.233, 0.3857]], "relaxed_in": "r²SCAN+rVV10", "starting_structure": "a calculated one from the Alexandria database"}, "ground_state": {"method": "r²SCAN+rVV10", "program": "dft", "energy_above_hull_meV_per_atom": 17, "magnetic_order": "none"}, "notes_on_the_results": {"notes": ["In so narrow a gap the coupling may have inverted the bands, which this calculation doesn't check.", "r²SCAN's gap with the coupling, 0.41 eV, is well under HSE06's with spin–orbit coupling, 0.90, which can make the spin splittings many times too large.", "Without the coupling, the valence edge at Γ has three levels within 81 meV. With it, the second pair of levels there lies 56 meV lower than the first, and the third 255 meV lower. That fits one threefold level which the crystal field has split, with a split-off energy of 218 meV, though the levels' orbitals weren't examined.", "Without the coupling, the conduction edge isn't a threefold level that lies clear of the other bands, so it gets no split-off energy.", "Spins at the valence edge: the band's two branches lie 21 meV apart. The edge lies 0.032 Å⁻¹ from Γ, where time reversal makes them meet, and 3.4 meV higher than the band there. Near Γ they part by 2αk, with a linear coefficient α of 0.27 eV Å across [0 0 1] and next to nothing along it. The spins turn the opposite way to k as k goes round the point, in Dresselhaus's pattern. Their component along any one axis makes up at most 50% of their squared length, with each direction of k weighted by its splitting squared.", "Spins at the conduction edge: the band's two branches lie within 1 meV of each other. Near Γ they part by 2αk, with a linear coefficient α of 0.21 eV Å across [0 0 1] and next to nothing along it. The spins turn the opposite way to k as k goes round the point, in Dresselhaus's pattern. Their component along any one axis makes up at most 50% of their squared length, with each direction of k weighted by its splitting squared."]}, "run_times": {"this_property": ["r²SCAN single point, 2 runs (8 atoms): 6 s (75 k-points) and 20 s (200 k-points) on 4 vCPUs.", "r²SCAN single point with band energies, 4 runs (8 atoms, 5×5×5 k-mesh): from 10 s (bands at 3 k-points) to 23 s (bands at 70 k-points) on 4 vCPUs (AMD EPYC), summing to 54 s.", "r²SCAN+SOC single point with band energies (8 atoms, 75 k-points, with a search for the band edges): 3.1 min on 16 vCPUs (Intel Xeon).", "Together these used 55 vCPU-minutes."]}}